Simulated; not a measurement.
{"formula": "SrGe", "space_group": "Cmcm", "property": "relaxed structure and formation energy", "method": {"name": "r²SCAN", "program": "dft", "known_error": "On alloys and other crystals with few anions or none in our tests, it missed measured formation enthalpies by 0.05 eV per atom and volumes by 1.5% on average."}, "notes": ["A learned potential took the relaxation's first steps, and DFT finished it. No distortion of lower symmetry was looked for, except any that an order of spins or orbitals brings, so the crystal may be unstable against one.", "The hull is built from a list of measured and predicted phases of these elements, in the same method. Most of those were relaxed by a learned potential and then loosely by DFT, which in a few left the potential's cell as it was.", "The states at the Fermi level are averaged over about 0.1 eV.", "The formation energy is relative to fcc Sr (ferromagnetic in r²SCAN, unlike the real metal; the moments lower it by about 8 meV per atom) and diamond Ge."], "structure": {"cell": {"a": 4.829, "b": 11.385, "c": 4.191}, "sites": [["Sr", "4c", 0, 0.1364, 0.25], ["Ge", "4c", 0, 0.4297, 0.25]], "relaxed_in": "r²SCAN", "before_relaxation": {"source": "a measured one from the Crystallography Open Database", "space_group": "Cmcm", "cell": {"a": 4.808, "b": 11.36, "c": 4.169}, "sites": [["Sr", "4c", 0, 0.138, 0.25], ["Ge", "4c", 0, 0.43, 0.25]]}}, "values": {"formation_energy_eV_per_atom": -0.722, "energy_above_hull_meV_per_atom": 0, "cohesive_energy_eV_per_atom": 3.56, "band_gap_eV": 0.0, "states_at_fermi_level_per_eV_per_atom": 0.26, "unenhanced_sommerfeld_coefficient_mJ_per_K2_per_mol_of_atoms": 0.62, "density_g_per_cm3": 4.62, "volume_Å3_per_atom": 28.8, "magnetic_order": "none", "dimensions_of_bonding": 3, "is_polar": false, "nearest_neighbours_Å": {"Ge–Ge": 2.64, "Sr–Ge": 3.28}, "neighbours": {"Sr": "7 Ge (4 at 3.28, 1 at 3.34 and 2 at 3.37 Å) and 8 Sr (2 at 3.75, 4 at 4.11 and 2 at 4.19 Å)", "Ge": "2 Ge at 2.64 Å (105° apart) and 7 Sr (4 at 3.28, 1 at 3.34 and 2 at 3.37 Å)"}, "lowest_mixture_of_other_formulas": [{"formula": "Sr7Ge6", "space_group": "Pnma", "share_of_atoms": 0.65, "formation_energy_eV_per_atom": -0.695, "structure_is_from": "the Materials Project"}, {"formula": "Sr3Ge4", "space_group": "P4_2/mnm", "share_of_atoms": 0.35, "formation_energy_eV_per_atom": -0.633, "structure_is_by_analogy": true}], "energy_above_that_mixture_meV_per_atom": -48}, "measured": ["Measured at an unlisted temperature: a = 4.808 Å, b = 11.360 Å and c = 4.169 Å (Rieger and Parthé, Acta Crystallographica 22, 919, 1967; COD 2311053). The relaxed volume is 1.2% larger. In the measured cell, the relaxed fractional coordinates put every atom within 0.02 Å of its measured place.", "Measured: volume 28.46 Å³/atom (diffraction)."], "notes_on_the_results": {"notes": ["Learned potentials relaxed some other structures of this formula and put them higher, and DFT didn't calculate them, so one may still be lower. The nearest are in space groups Pnma and Immm, and are estimated to lie about 15 and 95 meV per atom higher.", "The relaxed crystal is itself among the listed phases, one from the Materials Project, and the Materials Project or the COD lists a sample in its space group.", "No moments survive from a start with parallel spins.", "Its electrons could fill whole bands, but these overlap the next by at least 0.80 eV."]}, "run_times": {"relaxation_and_ground_state": ["r²SCAN single point, 3 runs (4 atoms): from 2 s (270 k-points, light settings) to 6 s (270 k-points, spin-polarised, light settings) on 4 vCPUs (AMD EPYC), summing to 14 s.", "r²SCAN relaxation (4 atoms, 336 k-points, 4 steps): 26 s on 4 vCPUs (Intel Xeon).", "r²SCAN relaxation (4 atoms, 1,920 k-points, 5 steps): 17 s on 16 vCPUs (AMD EPYC).", "r²SCAN single point with band energies, 3 runs (4 atoms, 384 k-points): from 4 s (bands at 31 k-points) to 20 s (bands at 304 k-points) on 4 vCPUs, summing to 28 s.", "r²SCAN single point with band energies (4 atoms, 384 k-points, bands at 1,075 k-points): 12 s on 16 vCPUs (AMD EPYC).", "Together these used 12 vCPU-minutes."]}}